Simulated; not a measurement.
{"formula": "TiPdGe", "space_group": "P-62m", "property": "electric field gradients and quadrupole couplings", "method": {"name": "r²SCAN", "program": "our DFT code", "known_error": "In our tests on 74 crystals, 83 quadrupole couplings of various elements lay typically 10% from the measured ones, and within 25% four times in five, though small ones can be far off."}, "notes": ["The gradients are for atoms at rest. Vzz is the tensor's principal value of largest size. A coupling is the size of eQVzz/h, for the isotope's tabulated quadrupole moment Q (Stone, IAEA, INDC(NDS)-0833, 2021). A site's number counts its element's sites in the structure's order.", "The gradient at Pd is what is left of large parts that cancel. In our repeats of gradients over 0.3 × 10²¹ V/m² that passed our other checks, our DFT code's and VASP's sizes differed by over a quarter at 3 of 36 sites of Pd and 12 of 55 of Pt.", "The remaining notes are on the crystal's structure and ground state.", "A real form can lie above another if it is made at high pressure or temperature. DFT can also misrank two forms, as r²SCAN puts rutile above anatase, and hcp Co above bcc."], "caution": "Some of these results are doubtful; see the notes after them.", "structure": {"cell": {"a": 6.595, "c": 3.714}, "sites": [["Ti", "3f", 0.4118, 0, 0], ["Pd", "3g", 0.7404, 0, 0.5], ["Ge", "1a", 0, 0, 0], ["Ge", "2d", "1/3", "2/3", 0.5]], "relaxed_in": "r²SCAN", "starting_structure": "a measured one from the Crystallography Open Database"}, "values": {"sites": {"Ti": {"Vzz_1e21_V_per_m2": 0.8, "asymmetry": 0.95, "Vzz_axis": "at right angles to c", "isotope": "49Ti", "quadrupole_coupling_size_MHz": 4.78, "highest_NQR_line_MHz": 0.925}, "Pd": {"Vzz_1e21_V_per_m2": -3.19, "asymmetry": 0.54, "isotope": "105Pd", "quadrupole_coupling_size_MHz": 50.9, "highest_NQR_line_MHz": 14.5}, "Ge1": {"Vzz_1e21_V_per_m2": 0.99, "asymmetry": 0.0, "isotope": "73Ge", "quadrupole_coupling_size_MHz": 4.68, "highest_NQR_line_MHz": 0.78}, "Ge2": {"Vzz_1e21_V_per_m2": -1.47, "asymmetry": 0.0, "isotope": "73Ge", "quadrupole_coupling_size_MHz": 6.98, "highest_NQR_line_MHz": 1.16}}}, "ground_state": {"method": "r²SCAN", "program": "our DFT code", "energy_above_hull_meV_per_atom": 30, "magnetic_order": "none"}, "notes_on_the_results": {"notes": ["At Pd, Ge1 and Ge2, a coarser mesh of k-points may change the gradient by up to a quarter, or by 0.04 × 10²¹ V/m² where it is small.", "Where the asymmetry is near 1, Vzz's sign and axis say little.", "The remaining notes are on the crystal's structure and ground state.", "The crystal lies 30 meV per atom above another structure of this formula, one from the Materials Project in space group Pnma."]}, "run_times": {"this_property": ["Our DFT code, r²SCAN single point with electric field gradients (9 atoms, 3,718 k-points): 18 s on 16 vCPUs (AMD EPYC).", "Our DFT code, r²SCAN single point with electric field gradients (9 atoms, 1,700 k-points): 46 s on 4 vCPUs (AMD EPYC).", "Together these used 7.9 vCPU-minutes."]}}